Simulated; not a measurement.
{"formula": "Na2Mg3(SO4)3(OH)2·4H2O", "space_group": "Cmc2_1", "property": "effective masses", "method": {"name": "r²SCAN without spin–orbit coupling or phonons, as the bare bands' conductivity masses, averaged over each edge's carriers at 300 K", "program": "The DFT code and BoltzTraP2 26.3.1", "known_error": "We have no test on bands as narrow as its holes', whose masses depend strongly on the functional, and whose real carriers often hop as small polarons, while in our tests the electrons' masses of 12 semiconductors were 8% off HSE06's."}, "notes": ["A carrier's mass is the harmonic mean over directions.", "The distance to the next band is the least at one k-point, among the states within 0.1 eV of the edge.", "A density-of-states mass gives the effective density of states at 300 K, and can lie under the conductivity mass where a band isn't parabolic.", "Values are capped at 50 mₑ. A heavier mass is only rough, and the interpolation's noise can make it far too light.", "Coordinates of k are in the reciprocal axes of the conventional cell.", "The remaining notes are on the crystal's structure and ground state.", "The gap in r²SCAN is typically 20 to 30% too narrow, by our tests."], "caution": "The crystal's structure or ground state is in some doubt; see the notes after the results.", "values": {"electron_mass_mₑ": 0.55, "electron_masses_by_direction_mₑ": {"along b": 0.55, "along a": 0.55, "along c": 0.56}, "electron_density_of_states_mass_mₑ": 0.55, "effective_density_of_conduction_states_at_300_K_per_cm3": 1e+19, "conduction_bottom_at": "Γ", "distance_to_the_next_conduction_band_eV": 1.33, "hole_mass_mₑ": 15, "hole_masses_by_direction_mₑ": {"along c": 6.8, "along b": 34, "along a": "over 50"}, "hole_density_of_states_mass_mₑ": 11, "effective_density_of_valence_states_at_300_K_per_cm3": 8.9e+20, "valence_top_at": "near k = (0, 0.44, 0)", "distance_to_the_next_valence_band_eV": 0.0}, "structure": {"cell": {"a": 20.384, "b": 7.267, "c": 9.848}, "sites": [["Na", "8b", 0.2826, 0.2183, 0.0443], ["Mg", "4a", 0, 0.2034, 0.2249], ["Mg", "8b", 0.0756, 0.4549, 0.5081], ["H", "4a", 0, 0.1917, 0.4705], ["H", "4a", 0, 0.4606, 0.7185], ["H", "8b", 0.0947, 0.0977, 0.6287], ["H", "8b", 0.1579, 0.1028, 0.9471], ["H", "8b", 0.1003, 0.2608, 0.7261], ["H", "8b", 0.206, -0.0112, 0.859], ["S", "4a", 0, 0.1848, 0.904], ["S", "8b", 0.1545, 0.2976, 0.2334], ["O", "4a", 0, 0.0651, 0.7855], ["O", "4a", 0, 0.076, 0.0302], ["O", "4a", 0, 0.3058, 0.4195], ["O", "4a", 0, 0.4609, 0.1396], ["O", "8b", 0.0594, 0.3044, 0.898], ["O", "8b", 0.1006, 0.1631, 0.2147], ["O", "8b", 0.1073, 0.2265, 0.6315], ["O", "8b", 0.1534, 0.4314, 0.1195], ["O", "8b", 0.1454, 0.3949, 0.3648], ["O", "8b", 0.1986, 0.0353, 0.9507], ["O", "8b", 0.218, 0.2021, 0.2355]], "relaxed_in": "r²SCAN", "starting_structure": "a calculated one from the Materials Project"}, "ground_state": {"method": "r²SCAN", "program": "dft", "energy_above_hull_meV_per_atom": 9, "magnetic_order": "none"}, "notes_on_the_results": {"notes": ["Holes, whose edge lies at a point near k = (0, 0.44, 0): 6.76 mₑ along c, 33.5 along b and 56 along a, with a harmonic mean of 15.3. Their density-of-states mass, with all bands and valleys, is 10.8 mₑ. At the edge's own wavevector, the next band lies 0.09 eV lower. Among the states within 0.1 eV of the edge, that vertical distance falls to zero.", "The remaining notes are on the crystal's structure and ground state.", "The crystal's relaxation moved far from the starting structure."]}, "run_times": {"this_property": ["r²SCAN single point with band energies, 6 runs (72 atoms, 24 k-points): from 11 s (bands at 1 k-point) to 4.7 min (bands at 320 k-points) on 16 vCPUs (AMD EPYC), summing to 13 min.", "BoltzTraP2, band interpolation and Boltzmann transport (72 atoms, 14 bands, 227 irreducible k-points): 3 s on 4 vCPUs (AMD EPYC).", "Together these used 3.4 vCPU-hours."]}}